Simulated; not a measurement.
{"formula": "AuBiAs2", "space_group": "C2/m", "property": "optical response and colour of a metal", "method": {"name": "r²SCAN", "program": "dft", "known_error": "In our tests on 21 metals, its reflectance near 633 nm missed the measured one by 4 percentage points in the median, but by 19 to 28 in copper, TiN and AuAl₂, and in an earlier test by 38 in VN."}, "notes": ["The spectrum is that of independent particles, without local fields or spin–orbit coupling. The free electrons' damping isn't calculated, but taken as 0.1 eV. The transitions between bands are smeared by 0.1 eV, and their lifetimes, which would smooth peaks and dips, are left out.", "A reflectance is a flat surface's at normal incidence, and the colour is that of its mirror reflection in daylight. They and ε are means over polarisations. The film is free-standing and has that mean ε, and the sunlight is AM1.5G. The sphere is far smaller than the wavelength, and a value for a range is a mean over photon energy. The dip is the lowest clear local minimum from 390 to 750 nm, and its place is only rough.", "r²SCAN puts the filled d bands of Au too high, so any transitions from them begin too low, in a true metal by some tenths of an eV.", "The lowest plasmon is taken as the first energy at which ε₁ rises through zero with an ε₂ under 2, or under 5 if that zero is sharp. The strongest peak of energy loss can lie far higher. Over 8 eV ε₁ often grazes zero, so the plasmon can be many eV wide, and another zero could have counted. Its energy hasn't been tested against measurement."], "structure": {"cell": {"a": 11.811, "b": 3.605, "c": 4.837, "beta": 110.63}, "sites": [["Au", "2a", 0, 0, 0], ["Bi", "2d", 0, 0.5, 0.5], ["As", "4i", 0.2334, 0, 0.1545]], "relaxed_in": "r²SCAN", "starting_structure": "a calculated one from the Alexandria database"}, "values": {"unscreened_plasma_energy_of_free_electrons_eV": 6.22, "least_unscreened_plasma_energy_over_polarisations_eV": 5.52, "polarisation_of_plasmon_and_onset": "in the direction in which the crystal conducts best", "lowest_plasmon_eV": 16.68, "interband_onset_eV": null, "reflectance_percent": {"450 nm": 54, "550 nm": 56, "633 nm": 54, "650 nm": 55}, "permittivity_at_633_nm": {"ε1": -4.7, "ε2": 19}, "dip_in_reflectance": {"wavelength_nm": 420, "reflectance_percent": 53}, "interband_ε2": {"0.5 eV": 36, "0.75 eV": 31, "1 eV": 33, "1.25 eV": 30, "1.5 eV": 24, "2 eV": 18, "3 eV": 13, "5 eV": 6.7}, "plasmonic_quality_−ε1/ε2_at_633_nm": 0.25, "colour_CIELAB": {"L*": 80, "a*": -2, "b*": 2, "C*": 2}, "sunlight_absorbed_by_an_opaque_piece_percent": 37, "daylight_through_a_10_nm_film_percent": 24, "width_of_hyperbolic_range_eV": 0.0, "absorption_of_a_small_sphere_in_water_um2_per_um3": {"400 to 700 nm": 14, "700 to 1350 nm": 5.8}, "mean_interband_ε2_from_800_to_2500_nm": 30}, "ground_state": {"method": "r²SCAN", "program": "dft", "energy_above_hull_meV_per_atom": 33, "magnetic_order": "none"}, "notes_on_the_results": {"notes": ["The free electrons' plasma energy is 6.22 eV (7.4 at 40° from a, 5.6 at 19° from c and 5.5 along b). The plasmon is given for light polarised in the direction in which the crystal conducts best. With the transitions between bands, the lowest plasmon lies at 16.68 eV, where that polarisation's ε₁ rises through zero and ε₂, with the free electrons' part, is 0.55.", "Up to 8 eV, the mean ε₂ of the transitions between bands has a local peak of 37 at 0.4 eV. For light polarised in the direction in which the crystal conducts best, the ε₂ of the transitions between bands is already over 1 at 0.3 eV, the lowest energy that is looked at, so no onset is given. A clear window, in which it stays under 1 just above the plasmon, is looked for only where the plasmon lies under 5 eV.", "At 633 nm, by axis, ε is −19 + 28i at 40° from a, 1.2 + 13i at 19° from c and 3.5 + 15i along b. Depending on the polarisation, the reflectance runs from 45 to 73%, a contrast of 28 points.", "The absorption of a small sphere of it in water has no strong, clear peak between 0.5 and 5 eV, but rises to 83 μm² per μm³ by 5 eV. The sphere's plasmon needs ε₁ near −3.5 and a small ε₂.", "From 1.74 eV to 3.63 eV, ε₁ is negative for one polarisation and positive for another. But to count as hyperbolic it has to be larger in size than ε₂ in both, and no such range is 0.05 eV wide. Within that stretch it comes nearest at 2.96 eV, where ε is −12 + 10i at 37° from a and 4.7 + 14i along b."]}, "run_times": {"this_property": ["r²SCAN single point with independent-particle optics (4 atoms, 648 k-points, 324-point k-mesh for the optics, 61 bands, k·p interpolation between the k-points): 53 s on 4 vCPUs (AMD EPYC)."]}}